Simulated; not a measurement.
{"film": "amorphous In–Zn oxide (In:Zn = 1:1)", "defect": "an oxygen vacancy", "method": "Plane-wave PAW DFT in VASP 6.6.1, with the potentials In_d, Ga_d_GW, Zn, O and H, at 450 eV, in a periodic amorphous cell of about 72 metal atoms, made self-consistent at the one k-point (¼, ¼, ¼). Each run begins with a rough one in PBEsol, which in a charged cell gives a BRMIX warning, as it starts from neutral atoms. Every run is a single point at a structure that r²SCAN relaxed in our DFT code, in a cell that a learned potential had quenched. A defect's structure is a minimum from a search about one site. It needn't be the lowest there, nor its charge the stable one. The cell has one defect for about 100 O, and a uniform background cancels any charge. Its O are matched to the perfect film's by the least movement, which also names any vacant site, and a distance from the defect is from the nearest of that site and its H. The O K edge is the absorption of X-rays by one O's 1s electron, in the dipole approximation, as the mean of three polarisations. The cell is made self-consistent, without spin, with a whole 1s electron or half of one taken from that O and from the cell, in the meta-GGA r²SCAN or LAK. With that density held, the empty levels are found at four special k-points. A line's energy is its level, plus the cost in total energy of the whole hole in the same functional, plus one constant for each method, which puts crystalline ZnO's highest peak at 537.6 eV, the median of seven published spectra, which span 1.1 eV. Lines are Gaussians, 1 eV wide at half height, and there are no vibrations or excitations of a second electron. Everything is for 528 to 548 eV. The edge is where the cross-section first reaches 0.25 Mb, the mean energy is weighted by it, and a peak is a maximum that stands out by 3% of the highest. An initial-state shift is the depth of r²SCAN's 1s level with no hole, less the mean in the perfect cell. For that, the levels of the half of the atoms that lie furthest from the defect are aligned with the perfect cell's. The O is the hydroxyl's, or at a vacancy the one within 4 Å whose level the vacancy changes most, up or down. It's compared with the O at the same site of the perfect film. A film's spectrum would be the mean over all its O. The initial-state shifts aren't corrected for the charged defect's periodic images or background. In, Ga and Zn count as bonded to O within 2.65, 2.35 and 2.5 Å, and to H within 2.45, 2.2 and 2.25, and H to O within 1.3.", "film's_making": "The film is modelled by 7 cubic, periodic and stoichiometric cells of 162 atoms, with no surface and no hydrogen of their own. A learned potential cooled each from a melt, at 10 K/ps from 1,900 to 700 K, at no pressure. 5 more of this film's cells were dropped for beginning to crystallise. r²SCAN relaxed the cells to zero pressure, though a cube keeps a shear stress of about 1 GPa, and aged them: it put a vacancy (neutral, and +2) or a proton at each O, or a hydride beside each metal atom, relaxed, undid that and relaxed again, and kept any form that was over 0.04 eV lower with no O–O or metal–metal bond. A wider search can still find lower ones. A sputtered or ALD film isn't made so, and its structure may differ.", "known_errors": "At three sites in r²SCAN with a whole hole, a 3×3×3 mesh in place of the four k-points changed the cross-section by 1% on average, and moved the edge and peaks by at most 0.1 eV, though a faint peak can come or go. No larger cell was tried, and no second code has repeated a spectrum.", "lab_check": "Six measured peaks of crystalline β-Ga₂O₃, In₂O₃ and Mg(OH)₂ were compared with our nearest ones. On the scale that we had fixed beforehand, from the highest peaks of ZnO and MgO, r²SCAN's with a whole hole were 1.0 eV off on average, or 30% of the peaks' spacing, which misses our bar of 15%. That matched different peaks of MgO, so after seeing the spectra we set the scale here on ZnO alone. On it the miss is 0.5 eV (15%) with a whole hole in either functional, which is no fresh test. Half a hole does as well on the oxides, but gives no separate first peak in the hydroxide. The heights weren't checked, and we found no measured spectrum of a film like these or of a defect.", "series": "O K edges: oxygen vacancies in amorphous In–Zn oxide (In:Zn = 1:1)", "cell": {"name": "cell 7, site 151", "atoms_with_no_defect": "In36 Zn36 O90", "side_Å": 12.81, "film's_density_g/cm³": 6.32}, "charge": "+2", "metals_about_the_vacant_site_in_the_perfect_film": "InZn3", "atoms_within_4_Å_of_the_defect_or_described_below,_by_their_numbers_in_this_cell,_xyz_in_Å": "the vacant site: 0.00 0.00 0.00; In 23: 1.28 -0.60 1.32; O 105: -0.74 -0.95 1.59; Zn 46: -2.11 -0.41 0.15; O 84: -2.12 1.34 -0.71; Zn 47: 0.14 -2.19 -1.42; O 76: 2.61 0.41 0.03; Zn 59: 0.13 2.37 1.91; O 143: 1.39 0.91 2.71; Zn 41: 2.71 -0.16 -1.84; O 158: 0.22 -3.30 0.08; O 107: -0.66 -1.62 -2.95; O 137: -2.67 -2.18 -0.18; O 104: 0.70 2.98 -1.63; O 150: 2.01 -1.98 -2.10; O 101: 2.67 -2.10 1.12; O 155: -3.23 0.38 1.71; O 142: -1.28 3.31 0.98; In 15: -1.77 -0.04 3.26; In 26: -1.34 3.32 -1.28; Zn 67: -2.88 2.24 1.11; O 148: 1.60 3.32 1.10; In 31: -1.59 -3.36 1.13; Zn 61: 3.16 2.35 0.27", "about_this_form": ["A wider search in r²SCAN has since found a lower form at this site and charge.", "The film doesn't go back once this defect is undone, so its changes include a lasting rearrangement."], "O": "atom 84", "is": "the most changed O within 4 Å", "neighbours_(and_how_many_O_each_metal_has)": "Zn at 1.93 Å (4 O), Zn at 1.95 Å (4 O), Zn at 2.17 Å (4 O), In at 2.20 Å (5 O)", "from_the_defect_Å": 2.61, "in_the_perfect_film": "Zn at 1.89 Å (4 O), Zn at 1.96 Å (4 O), In at 2.11 Å (5 O)", "moved_from_there_Å": 0.68, "initial-state_shift_in_r²SCAN_eV": 0.17, "of_which_the_change_from_the_perfect_film_eV": 0.67, "absorption_in_the_perfect_film": {"cross-section_in_Mb_at_every_0.5_eV_from_528_eV": {"r²SCAN, whole hole": "0.00 0.00 0.00 0.01 0.02 0.08 0.18 0.33 0.51 0.71 0.84 0.85 0.80 0.78 0.77 0.71 0.64 0.66 0.69 0.70 0.65 0.59 0.53 0.48 0.46 0.45 0.40 0.37 0.36 0.37 0.41 0.45 0.44 0.39 0.39 0.41 0.41 0.39 0.37 0.35 0.37", "r²SCAN, half a hole": "0.00 0.00 0.01 0.03 0.06 0.13 0.23 0.36 0.47 0.61 0.77 0.95 0.99 0.92 0.87 0.82 0.82 0.80 0.81 0.81 0.78 0.74 0.67 0.61 0.58 0.54 0.49 0.45 0.43 0.46 0.51 0.51 0.47 0.46 0.47 0.48 0.46 0.42 0.39 0.39 0.41", "LAK, whole hole": "0.00 0.00 0.00 0.01 0.03 0.09 0.20 0.35 0.52 0.71 0.81 0.81 0.77 0.75 0.76 0.68 0.60 0.63 0.65 0.66 0.62 0.57 0.52 0.47 0.46 0.43 0.39 0.36 0.34 0.35 0.40 0.44 0.42 0.38 0.38 0.40 0.40 0.38 0.36 0.34 0.36"}, "peaks_in_eV_(and_Mb)": {"r²SCAN, whole hole": "533.2 (0.86), 537.3 (0.70), 543.6 (0.45), 545.8 (0.42)", "r²SCAN, half a hole": "533.8 (1.00), 543.2 (0.52)", "LAK, whole hole": "533.2 (0.82), 537.3 (0.66), 543.6 (0.44), 545.8 (0.41)"}, "edge_eV": {"r²SCAN, whole hole": 531.25, "r²SCAN, half a hole": 531.07, "LAK, whole hole": 531.18}, "mean_energy_eV": {"r²SCAN, whole hole": 538.41, "r²SCAN, half a hole": 538.47, "LAK, whole hole": 538.37}}, "absorption_with_the_defect": {"cross-section_in_Mb_at_every_0.5_eV_from_528_eV": {"r²SCAN, whole hole": "0.00 0.00 0.00 0.00 0.01 0.03 0.10 0.21 0.34 0.51 0.76 0.90 0.97 1.10 1.15 0.91 0.68 0.63 0.73 0.75 0.64 0.55 0.51 0.49 0.44 0.38 0.35 0.32 0.32 0.37 0.42 0.42 0.39 0.37 0.38 0.41 0.46 0.48 0.45 0.43 0.42", "r²SCAN, half a hole": "0.00 0.00 0.00 0.01 0.03 0.09 0.16 0.23 0.32 0.47 0.66 0.82 1.00 1.24 1.28 1.03 0.85 0.89 0.98 0.92 0.81 0.73 0.70 0.63 0.54 0.47 0.42 0.39 0.43 0.48 0.48 0.45 0.43 0.42 0.44 0.51 0.54 0.51 0.49 0.47 0.46", "LAK, whole hole": "0.00 0.00 0.00 0.00 0.01 0.04 0.12 0.24 0.37 0.55 0.77 0.89 0.96 1.09 1.11 0.86 0.65 0.61 0.70 0.71 0.60 0.52 0.48 0.47 0.43 0.37 0.33 0.31 0.31 0.35 0.41 0.41 0.38 0.37 0.38 0.40 0.44 0.46 0.44 0.42 0.41"}, "peaks_in_eV_(and_Mb)": {"r²SCAN, whole hole": "534.8 (1.17), 537.3 (0.76), 543.2 (0.42), 546.3 (0.48)", "r²SCAN, half a hole": "534.8 (1.31), 537.0 (0.98), 542.7 (0.48), 545.9 (0.54)", "LAK, whole hole": "534.8 (1.14), 537.2 (0.73), 543.3 (0.42), 546.4 (0.46)"}, "edge_eV": {"r²SCAN, whole hole": 531.66, "r²SCAN, half a hole": 531.61, "LAK, whole hole": 531.53}, "mean_energy_eV": {"r²SCAN, whole hole": 538.51, "r²SCAN, half a hole": 538.63, "LAK, whole hole": 538.44}}, "change_from_the_perfect_film_eV": {"edge": {"r²SCAN, whole hole": 0.41, "r²SCAN, half a hole": 0.55, "LAK, whole hole": 0.35}, "mean energy": {"r²SCAN, whole hole": 0.11, "r²SCAN, half a hole": 0.16, "LAK, whole hole": 0.07}}, "run_times": ["r²SCAN ground state, with core levels and field gradients, in VASP, 2 runs (161 to 162 atoms): 746 to 1,012 s each on 16 vCPUs (AMD EPYC, Intel Xeon).", "r²SCAN single point with a core hole, and its absorption at that density, in VASP, 2 runs (161 to 162 atoms): 2,583 to 2,888 s each on 16 vCPUs (AMD EPYC, Intel Xeon).", "r²SCAN single point with half a core hole, and its absorption at that density, in VASP, 2 runs (161 to 162 atoms): 1,653 to 2,784 s each on 16 vCPUs (AMD EPYC).", "LAK single point with a core hole, and its absorption at that density, in VASP, 2 runs (161 to 162 atoms): 1,414 to 1,863 s each on 16 vCPUs (AMD EPYC).", "LAK ground state, with core levels and field gradients, in VASP, 2 runs (161 to 162 atoms): 742 to 999 s each on 16 vCPUs (AMD EPYC, Intel Xeon)."]}